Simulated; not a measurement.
{"kind": "a ferroelectric domain wall in a random alloy", "material": "Al₀.₉₂₆Zn₀.₀₃₇Hf₀.₀₃₇N", "phase": "wurtzite (P6₃mc), whose non-polar parent has flat hexagonal layers. That phase is assumed, and needn't be the stable one, nor switch in practice", "condition": "on its own relaxed lattice", "wall": "180° wall on (10-10), the zigzag inversion boundary IDB*", "method": "Plane-wave PAW DFT at 0 K, with no applied field and no zero-point energy, in the DFT code, whose builds are named with the runs below. The main method is r²SCAN+rVV10, on whose forces the structures were relaxed. The periodic cell has 216 sites and two walls, and is 24 Å long. It holds one random arrangement (number 1), with the guests spread evenly over the planes, and its lattice is the single domain's, relaxed in the host's shape. The wall's energy is the mean of four walls, from two cells in which the domains have changed places, so that the alloy's local preference for either domain cancels. One wall was then put at four places, 2.7 Å apart, which climbing elastic bands join, with the wall held flat, so that all the rows of atoms in one plane reverse together. A wall that moves row by row meets lower barriers. The learned potential PET-MAD proposed starts and steps. It relaxed 6 shaken copies of each single domain, 11 of each place of the wall and several starting paths for each band, and DFT tried the lowest. A copy of a single domain in which a row had reversed wasn't counted, though in a rich alloy one can be lower. The values in r²SCAN, PBEsol, LDA and HSE06 are single points on the main method's structures, stretched as each one's lattice of the pure host is, which tend to agree better than separate relaxations would. In a rich alloy the pure host's stretch leaves the other methods under stress. The DFT code's energies are on a shifted 2×2×1 k-mesh, at a cutoff of 540 eV (510 in HSE06). Its search for lower electronic states was on for each of those points, which were closed shells, without spin.", "numerical_checks": "One arrangement in a small cell is only a sample. Along one series of AlScN the wall's energy strayed from a smooth trend by up to about 20%. Barriers hold only for the cell that is named, since in AlN eight lone defects' effects on one changed by 100% of their mean size, on average, in a cell of twice the area.", "series": ["The 180° wall on (10-10), the zigzag inversion boundary IDB*, in AlN alloyed with Zn and Hf in the ratio 1:1, in arrangement 1, changing the share of its Al that is replaced", "The 180° wall on (10-10), the zigzag inversion boundary IDB*, in AlN with about 8% of its Al replaced, in arrangement 1, changing the guests"], "lab_check": "No measured barrier or binding energy was found, nor any directly measured wall energy, so those are unchecked. The main method met five of six marks on walls' structure and gap, which were set beforehand. At GaN's (10-10) wall one domain's Ga layers lie 7.5 pm along c from the other's N layers, against a measured 8 ± 1 (7% less), and the wall expands by 4.7 pm, against 0 ± 4, which is the miss (1.7% of the planes' spacing; Labat et al., doi:10.1021/acsnano.5b03857). That plane is lower than (11-20), as is seen. The gap there is unchanged within 0.4%, where luminescence suggests a fall of 0.55% (arXiv:1607.04036). That met its mark only barely, so small changes of a gap shouldn't be trusted. In GaN with 31% Sc, the steps between facing columns are 2% larger for the metals, and 15% smaller for N, than those imaged in a film that its authors modelled at that share (arXiv:2312.08645).", "wall_energy_mJ_per_m2": {"r²SCAN+rVV10": 234, "r²SCAN": 223, "PBEsol": 229, "LDA": 241, "HSE06": 224}, "mean_barrier_of_the_three_steps_in_both_directions_mJ_per_m2": {"r²SCAN+rVV10": 487, "r²SCAN": 486, "PBEsol": 446, "LDA": 470, "HSE06": 483}, "agreement": "The methods agree on the sign of the wall's energy, and span 7% of the largest value. The methods agree on the sign of the mean barrier to one step of the wall, and span 8% of the largest value.", "frame": "The wall lies in the xy plane, with the domain A above it and B below, and a step moves it upwards, so that B grows. From the non-polar parent, A's cations are shifted against its anions towards +x, and B's towards −x, and at a 90° wall both towards +z as well. A row is a line of atoms along x.", "steps": [{"band": 1, "cations_in_the_rows_that_reverse": {"Al": 12}, "barrier_upwards_and_downwards_eV": {"r²SCAN+rVV10": [2.955, 3.14], "r²SCAN": [2.954, 3.139], "PBEsol": [2.723, 2.907], "LDA": [2.83, 3.013], "HSE06": [2.924, 3.112]}}, {"band": 2, "cations_in_the_rows_that_reverse": {"Al": 11, "Hf": 1}, "barrier_upwards_and_downwards_eV": {"r²SCAN+rVV10": [2.835, 2.687], "r²SCAN": [2.833, 2.681], "PBEsol": [2.595, 2.457], "LDA": [2.693, 2.557], "HSE06": [2.791, 2.656]}}, {"band": 3, "cations_in_the_rows_that_reverse": {"Al": 11, "Zn": 1}, "barrier_upwards_and_downwards_eV": {"r²SCAN+rVV10": [2.682, 2.809], "r²SCAN": [2.679, 2.81], "PBEsol": [2.474, 2.598], "LDA": [2.56, 2.678], "HSE06": [2.669, 2.783]}}], "in_r²SCAN+rVV10": {"lattice_Å": {"a": 3.127, "c": 4.998}, "shift_between_the_domains_as_a_share_of_the_pure_host's": 1.001, "wall's_area_in_the_cell_Å2": 93.8, "pure_host's_wall_energy_mJ_per_m2": 257, "bonds_and_charges": {"about": "An ion's neighbours are the counter-ions within 1.27 times the mean of its three shortest bonds.", "in_a_single_domain": {"Al": {"ions_by_number_of_neighbours": {"4": 100}, "shortest_mean_longest_bond_Å": [1.832, 1.893, 1.963], "least_and_most_Bader_charge": [2.5, 2.5]}, "N": {"least_and_most_Bader_charge": [-2.5, -2.08]}, "Zn": {"ions_by_number_of_neighbours": {"4": 4}, "shortest_mean_longest_bond_Å": [1.988, 2.022, 2.041], "least_and_most_Bader_charge": [1.09, 1.1]}, "Hf": {"ions_by_number_of_neighbours": {"4": 4}, "shortest_mean_longest_bond_Å": [1.98, 2.028, 2.058], "least_and_most_Bader_charge": [2.33, 2.33]}}, "within_2.9_Å_of_the_walls": {"Al": {"ions_by_number_of_neighbours": {"4": 45}, "shortest_mean_longest_bond_Å": [1.819, 1.888, 2.01], "least_and_most_Bader_charge": [2.5, 2.51]}, "N": {"least_and_most_Bader_charge": [-2.51, -2.27]}, "Zn": {"ions_by_number_of_neighbours": {"4": 1}, "shortest_mean_longest_bond_Å": [1.991, 2.032, 2.116], "least_and_most_Bader_charge": [1.09, 1.09]}, "Hf": {"ions_by_number_of_neighbours": {"4": 2}, "shortest_mean_longest_bond_Å": [2.009, 2.026, 2.077], "least_and_most_Bader_charge": [2.34, 2.34]}}}}, "gap_on_the_k-mesh,_which_misses_Γ,_in_a_single_domain_and_with_the_walls_eV": {"r²SCAN+rVV10": [4.49, 4.1], "HSE06": [5.39, 5.0]}, "structure_in_r²SCAN+rVV10": {"about": "The atoms within 2.9 Å of the plane where the domains were joined, in Å.", "cell": [[9.996, 0.0, 0.0], [0.0, 9.381, 0.0], [0.033, 1.547, 24.431]], "atoms": ["Al -0.375 6.243 -1.821", "N 2.739 6.247 -1.831", "Al -0.382 0.003 -1.814", "N 2.733 -0.006 -1.756", "Al -0.377 3.147 -1.812", "N 2.744 3.151 -1.802", "Al 4.647 6.252 -1.815", "N 7.741 6.253 -1.822", "Al 4.652 0.003 -1.787", "N 7.740 0.002 -1.817", "Al 4.645 3.137 -1.798", "N 7.732 3.138 -1.834", "Al 2.117 7.780 -0.989", "N 0.203 7.816 -0.959", "Al 2.119 1.597 -0.991", "N 0.203 1.573 -0.959", "Al 2.158 4.705 -0.939", "N 0.231 4.694 -0.936", "Al 7.165 7.816 -0.964", "N 5.238 7.814 -0.922", "Al 7.157 1.570 -0.975", "N 5.228 1.578 -0.914", "Al 7.135 4.698 -0.967", "N 5.211 4.691 -0.920", "Al 0.257 7.778 0.921", "N 2.199 7.692 0.890", "Al 0.262 1.608 0.918", "N 2.203 1.690 0.886", "Al 0.325 4.696 0.949", "N 2.251 4.693 0.946", "Al 5.397 7.788 0.944", "N 7.310 7.819 0.933", "Al 5.401 1.599 0.946", "N 7.315 1.579 0.913", "Al 5.344 4.696 0.950", "N 7.261 4.691 0.910", "Hf 2.793 9.382 1.800", "N -0.186 9.386 1.819", "Al 2.857 3.180 1.819", "N -0.262 3.145 1.827", "Al 2.858 6.204 1.822", "N -0.262 6.241 1.830", "Al 7.865 9.393 1.810", "N 4.832 9.385 1.809", "Al 7.843 3.154 1.800", "N 4.750 3.127 1.824", "Al 7.839 6.233 1.815", "N 4.741 6.260 1.815"]}, "run_times": ["r²SCAN+rVV10 relaxation of the unit cell, with starts or steps proposed by the learned potential PET-MAD, and its Berry phases (4 atoms): 26 s on 8 vCPUs (AMD EPYC).", "r²SCAN+rVV10 relaxations and elastic bands of a clean wall in the DFT code, with starts or steps proposed by the learned potential PET-MAD (36 atoms): 259 s on 8 vCPUs (AMD EPYC).", "r²SCAN+rVV10 single points, with a search for lower electronic states (36 atoms): 39 s on 8 vCPUs (AMD EPYC).", "r²SCAN+rVV10 relaxations of the alloy's two single domains, in the DFT code, with starts or steps proposed by the learned potential PET-MAD (216 atoms): 600 s on 16 vCPUs (Intel Xeon).", "r²SCAN+rVV10 relaxations of the alloy with the wall at one place, in the DFT code, with starts or steps proposed by the learned potential PET-MAD, 5 runs (216 atoms): 146 to 195 s each on 16 vCPUs (AMD EPYC, Intel Xeon).", "r²SCAN+rVV10 elastic bands of one step of the wall, in the DFT code, with starts or steps proposed by the learned potential PET-MAD, 3 runs (216 atoms): 919 to 1,567 s each on 16 vCPUs (AMD EPYC, Intel Xeon).", "r²SCAN+rVV10 single points, with a search for lower electronic states (216 atoms): 1,212 s on 16 vCPUs (Intel Xeon).", "r²SCAN relaxation of the unit cell, with starts or steps proposed by the learned potential PET-MAD, and its Berry phases (4 atoms): 22 s on 8 vCPUs (AMD EPYC).", "r²SCAN single points, with a search for lower electronic states (216 atoms): 2,790 s on 16 vCPUs (Intel Xeon).", "PBEsol relaxation of the unit cell, with starts or steps proposed by the learned potential PET-MAD, and its Berry phases (4 atoms): 20 s on 8 vCPUs (AMD EPYC).", "PBEsol single points, with a search for lower electronic states (216 atoms): 204 s on 16 vCPUs (AMD EPYC).", "LDA relaxation of the unit cell, with starts or steps proposed by the learned potential PET-MAD, and its Berry phases (4 atoms): 17 s on 8 vCPUs (AMD EPYC).", "LDA single points, with a search for lower electronic states (216 atoms): 753 s on 16 vCPUs (Intel Xeon).", "HSE06 relaxation of the unit cell, with starts or steps proposed by the learned potential PET-MAD (4 atoms): 19 s on 8 vCPUs (AMD EPYC).", "HSE06 single points, with a search for lower electronic states (216 atoms): 6,492 s on 16 vCPUs (AMD EPYC)."]}